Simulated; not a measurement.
{"formula": "SrIr2GeSi", "space_group": "I4mm", "property": "band gap", "method": {"name": "HSE06, without phonons or spin–orbit coupling", "program": "dft", "known_error": "In our tests HSE06 closed several narrow gaps, of up to 0.3 eV, and an optical one of 0.75 eV. A zero can also be false where the real crystal has a lower symmetry."}, "structure": {"cell": {"a": 4.16, "c": 10.642}, "sites": [["Sr", "2a", 0, 0, 0], ["Ir", "4b", 0, 0.5, 0.2458], ["Ge", "2a", 0, 0, 0.3731], ["Si", "2a", 0, 0, 0.6381]], "relaxed_in": "r²SCAN", "starting_structure": "a calculated one from the Open Quantum Materials Database"}, "values": {"band_gap_eV": 0.0, "band_gap_with_spin_orbit_eV": null}, "ground_state": {"method": "r²SCAN", "program": "dft", "energy_above_hull_meV_per_atom": 0, "band_gap_eV": 0.0, "band_gap_with_spin_orbit_eV": 0.0, "magnetic_order": "none"}, "notes_on_the_results": {"notes": ["HSE06 with spin–orbit coupling wasn't run, since so plain a metal would have no gap with it either."]}, "run_times": {"this_property": ["HSE06 single point with band energies (5 atoms, 147 k-points, bands at 7 k-points): 9.9 min on 16 vCPUs (AMD EPYC)."]}}